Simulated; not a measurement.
{"formula": "AlF3", "space_group": "Cmcm", "property": "point defect", "of": {"defect": "interstitial H"}, "method": {"name": "HSE06 supercell at one k-point, with the atoms held where r²SCAN left them after a search in PBEsol, and corrected for its size", "program": "VASP 6.6.1, with our DFT code for the band gap and the permittivities, and pydefect 0.10.1 for the correction", "known_error": "Hydrogen's levels were 0.09 eV from measured ones on average in eight semiconductors, though in wide gaps it came out deep where a shallow state is also seen."}, "notes": ["Charges from +1 to −1 were calculated, in a supercell of 72 atoms whose images lie 9.9 Å apart. There, at one mean-value k-point, away from Γ, VASP relaxed twelve defect structures with PBEsol, and then, with r²SCAN, the best at each charge that the defect held. A relaxation stops, often at its first step in the second functional, once it is predicted to gain under 4 meV more in the first or 8 meV in the second, and that gain is counted. One that runs out of steps may have up to 50 meV left. The size correction (after Kumagai and Oba) uses a static permittivity of 4.1 to 4.3 by axis.", "Only its likeliest places were calculated, so a lower one may have been missed. Only the nearest neighbours are listed, so longer bonds may be left out.", "The remaining notes are on the crystal's structure and ground state.", "A real form can lie above another if it is made at high pressure or temperature. DFT can also misrank two forms, as r²SCAN puts rutile above anatase, and hcp Co above bcc.", "The gap of a halide in r²SCAN is typically 25 to 35% too narrow, by our tests."], "caution": "Some of these results are doubtful; see the notes after them.", "structure": {"cell": {"a": 6.927, "b": 11.936, "c": 7.083}, "sites": [["Al", "4a", 0, 0, 0], ["Al", "8d", 0.25, 0.25, 0], ["F", "4c", 0, 0.0274, 0.25], ["F", "8f", 0, 0.2861, 0.0355], ["F", "8g", 0.2223, 0.7269, 0.25], ["F", "16h", 0.1841, 0.1051, 0.5313]], "relaxed_in": "r²SCAN", "starting_structure": "a measured one from the Crystallography Open Database"}, "values": {"host_band_gap_eV": 10.26, "stable_charges": [1, 0, -1], "transition_levels": [{"charges": "+1/0", "above_valence_band_eV": 7.0, "below_conduction_band_eV": 3.25}, {"charges": "0/-1", "above_valence_band_eV": 7.44, "below_conduction_band_eV": 2.82}]}, "ground_state": {"method": "r²SCAN", "program": "our DFT code", "energy_above_hull_meV_per_atom": 8, "magnetic_order": "none"}, "notes_on_the_results": {"notes": ["VASP then ran HSE06 on three of the defect's structures and on the perfect cell, with the atoms held. Those are the states that were stable in r²SCAN or might become so, and the hybrid hasn't tested any other charge. The valence-band top is the perfect cell's highest level, moved by r²SCAN's step from its k-point to the true top, and the gap of 10.3 eV is HSE06's by our DFT code.", "As the Fermi level rises through the gap, the defect's charge goes from +1 to 0, then −1. (+1/0) lies 7.00 eV above the valence-band top and 3.25 eV below the conduction-band bottom. (0/−1) lies 7.44 eV above the valence-band top and 2.82 eV below the conduction-band bottom.", "Counting from the valence-band top, the study from r²SCAN's energies, in the same gap, has (+1/0) at 6.80 eV; (0/−1) at 7.56 eV.", "At a charge of +1, it has 2 F at 1.14 to 1.18 Å. At a charge of 0, with one unpaired electron and 73% of the atoms' spin on one H, it has 9 F at 2.10 to 2.44 Å. At a charge of −1, it has 1 Al at 1.60 Å.", "HSE06 often makes so wide a gap too narrow, by a few tenths of an eV or, in the widest, by over 2 eV, so levels may lie further from one edge or both than is given, and one just inside the true gap may be missed.", "The remaining notes are on the crystal's structure and ground state.", "The crystal lies 8 meV per atom above another structure of this formula, a measured one (COD 1000467) in space group R-3c."]}, "run_times": {"this_property": ["Our DFT code, r²SCAN single point (24 atoms, 36 k-points): 9 s on 4 vCPUs (AMD EPYC).", "Our DFT code, HSE06 single point with band energies (24 atoms, 3×3×3 k-mesh, bands at 1 k-point): 30 s on 16 vCPUs (AMD EPYC).", "Our DFT code, r²SCAN single point with band energies (24 atoms, 84 k-points, bands at 4 k-points): 16 s on 4 vCPUs (AMD EPYC).", "Our DFT code, r²SCAN DFPT Γ-point phonons, permittivity and Born charges with their ground state (24 atoms, 36 k-points, further k-points of its own for the field's response): 34 s on 16 vCPUs (AMD EPYC).", "pydefect, finite-size charge corrections, 14 runs: 2 to 5 s each on 4 vCPUs (AMD EPYC), summing to 37 s.", "Its runs, timed or not, include those on the perfect crystal, and the semilocal search for the defect's structures."]}}